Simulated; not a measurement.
{"formula": "NaLiFe2P2", "space_group": "P4mm", "property": "altermagnetism and spin splitting", "method": {"name": "r²SCAN", "program": "dft", "known_error": "Its classing of a given order agreed with a second analysis for all 137 antiferromagnets in our tests, so it is as sure as the calculated order and structure."}, "notes": ["In the calculated order, spins are opposed in half of the Fe–Fe pairs at 2.71 Å and in all at 3.83 Å. The real crystal's pattern can be another.", "The remaining notes are on the crystal's structure and ground state.", "r²SCAN puts the magnetic metals Cr, Fe and Co too low in energy beside many of their compounds, so one that has been made can seem unstable, most of all where that element is among its competing phases.", "In square sheets of Fe in tetrahedra, r²SCAN gives moments that are too large, and often a gap. Real crystals with such sheets are mostly metals, with smaller moments or, as in FeSe and LiFeAs, no magnetic order.", "r²SCAN can give a metal moments that are too large, or that the real one lacks, and can choose the wrong order."], "caution": "The crystal's structure or ground state is in some doubt; see the notes after the results.", "structure": {"cell": {"a": 3.826, "c": 6.508}, "sites": [["Na", "1a", 0, 0, 0], ["Li", "1b", 0.5, 0.5, 0.3141], ["Fe", "2c", 0.5, 0, 0.6311], ["P", "1a", 0, 0, 0.4305], ["P", "1b", 0.5, 0.5, 0.8326]], "relaxed_in": "r²SCAN", "starting_structure": "a calculated one from the Open Quantum Materials Database"}, "values": {"is_altermagnet": false, "largest_spin_moment_within_a_sphere_μB": 2.54}, "ground_state": {"method": "r²SCAN", "program": "dft", "energy_above_hull_meV_per_atom": 19, "magnetic_order": "antiferromagnetic"}, "notes_on_the_results": {"notes": ["It isn't an altermagnet, since a translation takes one spin's atoms to the other's, which makes the two spins' bands the same at every k-point. None of the orders that were searched is one.", "The remaining notes are on the crystal's structure and ground state.", "In its magnetic order, a distortion strains the crystal by up to 1.4%, which is averaged out in the structure that is given."]}}